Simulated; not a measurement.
{"formula": "HgFe2Cl8", "space_group": "C2/m", "property": "effective masses", "method": {"name": "r²SCAN+U+rVV10 without spin–orbit coupling or phonons, as the bare bands' conductivity masses, averaged over each edge's carriers at 300 K", "program": "The DFT code and BoltzTraP2 26.3.1"}, "notes": ["A carrier's mass is the harmonic mean over directions.", "The distance to the next band is the least at one k-point, among the states within 0.1 eV of the edge.", "Spin–orbit coupling on its heavy atoms can change the masses markedly.", "The moments are held in their order, which a real crystal may have lost at 300 K. Another order, even of nearly the same energy, can halve or double a heavy mass.", "Values are capped at 50 mₑ. A heavier mass is only rough, and the interpolation's noise can make it far too light.", "These masses can depend strongly on the U, and with the same U two codes differed by a quarter in one of our tests. Real carriers in such a crystal may hop as small polarons, which are left out.", "The remaining notes are on the crystal's structure and ground state.", "In our tests on five chlorides and bromides, the gap in r²SCAN with a U was up to 1.5 eV too narrow.", "r²SCAN+U+rVV10 can choose the wrong magnetic order, or give one to a crystal that really has none."], "caution": "Some of these results are doubtful; see the notes after them.", "structure": {"cell": {"a": 12.952, "b": 7.408, "c": 6.155, "beta": 95.43}, "sites": [["Hg", "2a", 0, 0, 0], ["Fe", "4i", 0.181, 0, 0.6303], ["Cl", "4i", 0.1769, 0, 0.2674], ["Cl", "4i", 0.3417, 0, 0.7554], ["Cl", "8j", 0.0918, 0.2348, 0.7483]], "relaxed_in": "r²SCAN+U+rVV10 (U = 2.5 eV on Fe)", "starting_structure": "a calculated one from the Alexandria database"}, "values": {"electron_mass_mₑ": 32, "electron_masses_by_direction_mₑ": {"at 27° from [10−1]": 23, "along b": 36, "at 12° from [101]": 40}, "electron_density_of_states_mass_mₑ": 13, "effective_density_of_conduction_states_at_300_K_per_cm3": 1.2e+21, "distance_to_the_next_conduction_band_of_its_spin_eV": 0.08, "hole_mass_mₑ": 2.5, "hole_masses_by_direction_mₑ": {"along b": 1.2, "at 16° from [10−1]": 3.0, "at 23° from [101]": "over 50"}, "hole_density_of_states_mass_mₑ": 3.7, "effective_density_of_valence_states_at_300_K_per_cm3": 1.8e+20, "distance_to_the_next_valence_band_of_its_spin_eV": 0.02}, "ground_state": {"method": "r²SCAN+U+rVV10", "program": "dft", "energy_above_hull_meV_per_atom": 71, "magnetic_order": "antiferromagnetic"}, "notes_on_the_results": {"notes": ["Holes: 1.18 mₑ along b, 2.98 at 16° from [10−1] and 75 at 23° from [101], with a harmonic mean of 2.50. Their density-of-states mass, with all bands and valleys, is 3.70 mₑ. At the edge's own wavevector, the next band of its spin lies 0.14 eV lower. Among the states within 0.1 eV of the edge, that vertical distance falls to about 0.02 eV.", "The magnetic cell is twice as large as the crystal's primitive cell. That folds the bands, so the next band can be the same one, brought from another wavevector.", "The remaining notes are on the crystal's structure and ground state.", "The crystal's relaxation moved far from the starting structure."], "on_the_method": {"known_error": "We have no test on magnets or on bands as narrow as its electrons', whose masses depend strongly on the functional and the U, and whose real carriers often hop as small polarons."}}, "run_times": {"this_property": ["r²SCAN+U+rVV10 single point with band energies, 5 runs (22 atoms, 72 k-points, spin-polarised): from 28 s (bands at 32 k-points) to 87 s (bands at 320 k-points) on 16 vCPUs, summing to 4.7 min.", "BoltzTraP2, band interpolation and Boltzmann transport (22 atoms, 42 bands, 353 irreducible k-points): 9 s on 4 vCPUs (AMD EPYC).", "Together these used 76 vCPU-minutes."]}}